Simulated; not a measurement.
{"formula": "Cs2NaMnF6", "space_group": "C2/m", "property": "surface energy and band edges", "of": {"face": "(1 1 -1)", "termination": "Cs, with F at 0.37 Å beneath it as cut"}, "method": {"name": "r²SCAN+U (U = 1.7 eV on Mn) on a slab", "program": "dft", "known_error": "Magnets with a gap are untested, and on ten faces of other crystals ionisation energies were on average 0.8 eV too low in r²SCAN and 0.4 eV off in HSE06, and up to 1.7 and 1.1 too low. No slab in those tests had a U."}, "notes": ["The slab was started in the crystal's magnetic order, and no other was tried at the face.", "The moments are sizes, for each element's outermost atoms, however deep those lie. Each is within a sphere whose radius is about 0.4 of its atom's shortest bond, so a change in that bond at the face changes the value by that alone.", "The cut breaks 23.5 Cs–F (3.04 to 3.37 Å) and 2.9 Na–F (2.26 Å) bonds per nm², for the two new faces together.", "The slab is bare and stoichiometric. A learned potential (PET-OMat) chose its cut and starting positions, from which r²SCAN+U relaxed it, with its middle held. A reconstruction may have been missed.", "The remaining notes are on the crystal's structure and ground state.", "In our tests on five chlorides and bromides, the gap in r²SCAN with a U was up to 1.5 eV too narrow. We have tested no fluoride, whose gap may be several eV too narrow.", "r²SCAN+U can choose the wrong magnetic order, or give one to a crystal that really has none.", "With a U, an order of the d orbitals can distort a crystal far more than it really does."], "caution": "Some of these results are doubtful; see the notes after them.", "structure": {"cell": {"a": 11.012, "b": 6.161, "c": 10.757, "beta": 109.4}, "sites": [["Cs", "4i", 0.1358, 0, 0.383], ["Cs", "4i", 0.2778, 0, 0.8484], ["Na", "4i", 0.4114, 0, 0.2107], ["Mn", "2a", 0, 0, 0], ["Mn", "2d", 0, 0.5, 0.5], ["F", "4i", 0.1986, 0, 0.112], ["F", "4i", 0.3894, 0, 0.6253], ["F", "8j", 0.032, 0.2166, 0.8921], ["F", "8j", 0.1021, 0.2878, 0.6116]], "relaxed_in": "r²SCAN+U (U = 1.7 eV on Mn)", "starting_structure": "a calculated one from the Materials Project", "slab": {"atoms": 80, "thickness_A": 20.2, "surface_cell": {"a": 6.31, "b": 10.78, "gamma": 89.0}}}, "values": {"surface_energy_J_per_m2": 0.27, "ionisation_energy_eV": 4.68, "electron_affinity_eV": 3.05, "gap_at_face_eV": 1.64, "tensile_surface_stress_averaged_over_directions_N_per_m": 0.0, "outer_atoms_move_out_from_slab_middle_A": {"Cs": -0.23}, "moment_within_spheres_of_topmost_atoms_μB": {"Mn": 3.28}, "their_moment_within_spheres_in_the_crystal_μB": {"Mn": 3.3}}, "ground_state": {"method": "r²SCAN+U", "program": "dft", "energy_above_hull_meV_per_atom": 0, "magnetic_order": "ferromagnetic", "kind_of_order_is_decided_in_this_method": false}, "notes_on_the_results": {"notes": ["A calculation of the band edges in HSE06 failed.", "In the slab's middle, the orbitals that have a U started from the crystal's own filling. Near its faces they went on from a thinner slab's, which had started from that too. The free atoms were slightly shaken. Some or all of the outer Mn ions ended in another filling than the crystal's. The outer ions' other fillings weren't searched, and one may lie lower.", "The remaining notes are on the crystal's structure and ground state.", "The crystal's relaxation began in space group R-3m with 20 atoms in the primitive cell, and didn't keep that symmetry.", "The magnetic order is undecided, since the lowest states are too close to rank with confidence."]}, "run_times": {"this_property": ["The learned potential PET-OMat, first guess at the structure, which DFT may not use (20 atoms): 10 s on 4 vCPUs (AMD EPYC).", "The learned potential PET-OMat, screening and relaxations of candidate slabs, 4 runs: from 90 s (at most 96 atoms, 1 face) to 10 min (at most 200 atoms, 3 faces) on 16 vCPUs (AMD EPYC), summing to 24 min.", "r²SCAN+U relaxation in a fixed cell, 9 runs (spin-polarised): from 30 s (20 atoms, 40 k-points, 5 steps) to 5.1 min (120 atoms, 6 k-points, cell with vacuum, 6 steps) on 16 vCPUs (AMD EPYC), summing to 18 min.", "r²SCAN+U single point, 17 runs (spin-polarised): from 13 s (20 atoms, 40 k-points) to 28 min (60 atoms, 81 k-points, cell with vacuum) on 16 vCPUs (AMD EPYC), summing to 52 min.", "r²SCAN+U single point with band energies, 3 runs (8 k-points, bands at 17 k-points, spin-polarised, cell with vacuum): from 2.8 min (60 atoms) to 9.1 min (120 atoms) on 16 vCPUs (AMD EPYC), summing to 15 min.", "r²SCAN+U single point with band energies (20 atoms, 24 k-points, bands at 1 k-point, spin-polarised): 24 s on 4 vCPUs (AMD EPYC).", "HSE06 single point with band energies (20 atoms, 24 k-points, bands at 2 k-points, spin-polarised): 42 s on 16 vCPUs (AMD EPYC).", "HSE06 single point, unfinished (60 atoms, 4 k-points, spin-polarised, cell with vacuum): 10 h on 16 vCPUs (AMD EPYC).", "HSE06 single point (40 atoms, 4 k-points, spin-polarised, cell with vacuum): 21 min on 16 vCPUs (AMD EPYC).", "HSE06 single point (80 atoms, 4 k-points, spin-polarised, cell with vacuum): 2.1 h on 32 vCPUs (AMD EPYC).", "Together these used 264 vCPU-hours.", "These runs were for 4 cuts of its faces together."]}}